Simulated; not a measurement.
{"formula": "WRh3", "space_group": "P6_3/mmc", "property": "orbital make-up of the electronic states", "method": {"name": "r²SCAN, with Löwdin's projections of the states", "program": "our DFT code", "known_error": "In our tests on 61 crystals, our DFT code and VASP agreed within 0.05 eV on a centre and 1 point on a share nine times in ten, but another choice of orbitals often changes a share by 10 to 60% of itself, and typically moves a centre by 0.1 eV, or by 0.3 for an early metal's d and 0.7 for a metal's p."}, "notes": ["Our DFT code projects the states on free atoms' orbitals, made orthogonal by Löwdin's method, and our own script averages over energy, so counts and shares are approximate.", "A shell's centre is the mean energy of the middle 80% of its filled states, over all its element's atoms, and its marks are the means around their 10% and 90% points. Its count includes its share of the bonds, so a formally empty shell has one too.", "Energies are from the Fermi level, and states are counted down to −12 eV, or −17 for W 5d. A shell may have gaps between its marks, so its centre is a mean and needn't be a level. Weight in a distant band can pull a mark far out, and the centre too.", "Densities of states are of both spins, and are converged to about 5%, except beside narrow peaks and in dips. Those at the Fermi level are averaged over about 0.1 eV, so beside a steep edge they take in its tail.", "The rest of the states lies in shells that aren't named, such as most elements' outer s, or in no orbital, as between the atoms. Most metals' empty p shells aren't projected on, so their neighbours' counts and shares take in part of that weight.", "These states are calculated without spin–orbit coupling, which would split W 5d."], "caution": "The crystal's structure or ground state is in some doubt; see the notes after the results.", "values": {"filled_shells": {"W 5d": {"electrons_per_atom": 4.7, "centre_eV": -3.57, "lower_mark_eV": -6.0, "upper_mark_eV": -1.1}, "Rh 4d": {"electrons_per_atom": 8.2, "centre_eV": -3.45, "lower_mark_eV": -5.8, "upper_mark_eV": -1.1}}, "states_at_the_fermi_level_per_eV_per_atom": 0.77, "mean_states_per_eV_per_atom_in_ranges_from_the_fermi_level": {"−1.5 to 0 eV": 0.82, "−0.3 to 0 eV": 0.62, "0 to 0.3 eV": 0.8, "0 to 1.5 eV": 0.91}, "shares_at_the_fermi_level_percent": {"Rh 4d": 82, "W 5d": 13, "the rest": 5}, "states_at_the_fermi_level_per_eV_per_atom_of_its_element": {"W 5d": 0.4, "Rh 4d": 0.84}}, "structure": {"cell": {"a": 5.467, "c": 4.34}, "sites": [["W", "2c", "1/3", "2/3", 0.25], ["Rh", "6h", 0.833, 0.666, 0.25]], "relaxed_in": "r²SCAN", "starting_structure": "a measured one from the Crystallography Open Database"}, "ground_state": {"method": "r²SCAN", "program": "our DFT code", "energy_above_hull_meV_per_atom": 0, "magnetic_order": "none"}, "notes_on_the_results": {"notes": ["Within 1.5 eV of the Fermi level the density of states, per eV and atom and averaged over about 0.1 eV, is highest (1.39) at −1.35 eV. Within 1.5 eV of the Fermi level it is lowest (0.51) at −0.50 eV.", "The remaining notes are on the crystal's structure and ground state.", "Learned potentials relaxed some other structures of this formula and put them higher, and DFT didn't calculate them, so one may still be lower."]}, "run_times": {"this_property": ["Our DFT code, r²SCAN single point with density of states (8 atoms, 8×8×8 k-mesh, 2,940-point k-mesh for the density of states): 22 s on 4 vCPUs (AMD EPYC)."]}}